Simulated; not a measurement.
{"formula": "MgInSn2", "space_group": "P4/mmm", "property": "Mössbauer parameters", "of": {"nucleus": "119Sn"}, "method": {"name": "r²SCAN", "program": "dft", "known_error": "In our tests its isomer shifts missed 27 measured ones by 0.12 mm/s on average, and its splittings were typically a quarter off, and too large for tin(II)."}, "notes": ["The parameters are for atoms at rest. Velocities are for the γ ray of 23.87 keV. The splitting has the sign of eQVzz, for the excited level's tabulated quadrupole moment Q of −132 mb (Stone, IAEA, INDC(NDS)-0833, 2021).", "The isomer shift is against CaSnO₃ or SnO₂, from the density at the nucleus by a straight line that is fitted to the measured shifts of 27 sites. How well it ranks similar crystals hasn't been tested.", "Spin–orbit coupling is left out, which can move the gradients at and beside In and Sn. In our tests it moved some heavy elements' by next to nothing, and Bi's in Bi₂Se₃ by over half.", "The remaining notes are on the crystal's structure and ground state.", "r²SCAN puts grey tin, the reference for Sn, about 0.1 eV per atom too far below white tin, the metal (against the real difference in Mehl et al., arXiv:2010.07168). So a metal's formation energy can be about 0.1 eV too high for each Sn atom, as our fit to measured intermetallics also finds, with a wide scatter. That changes its energy above the hull only where elemental Sn is a competing phase."], "values": {"sites": {"Sn": {"isomer_shift_mm_per_s": 2.67, "quadrupole_splitting_mm_per_s": 0.41, "Vzz_1e21_V_per_m2": -4.9, "asymmetry": 0, "Vzz_axis": "along c"}}}, "structure": {"cell": {"a": 3.345, "c": 9.069}, "sites": [["Mg", "1a", 0, 0, 0], ["In", "1b", 0, 0, 0.5], ["Sn", "2h", 0.5, 0.5, 0.2281]], "relaxed_in": "r²SCAN", "starting_structure": "a calculated one from the Alexandria database"}, "ground_state": {"method": "r²SCAN", "program": "dft", "energy_above_hull_meV_per_atom": 114, "magnetic_order": "none"}, "notes_on_the_results": {"notes": ["By Löwdin's projections, Sn's valence shell holds 1.69 s and 2.83 p electrons, of which the p orbital along the axis of Vzz holds 1.03 electrons, and the two across it 0.90 each on average. These counts move charge from anions to cations, so they compare only between sites with like neighbours, and to about 0.03 electron. In our tests an imbalance of under 0.2 electron followed the gradient poorly. In a few test crystals an s electron was worth about +3.6 mm/s of shift, and a p electron −0.4.", "The remaining notes are on the crystal's structure and ground state.", "The crystal's relaxation began in space group Cmmm with 4 atoms in the primitive cell, and ended within 0.03 Å of the higher symmetry of space group P4/mmm."]}, "run_times": {"this_property": ["r²SCAN single point with electric field gradients, 2 runs (4 atoms): 11 s (4,032 k-points) and 21 s (10,000 k-points) on 16 vCPUs (AMD EPYC).", "r²SCAN single point (4 atoms, 2,000 k-points): 32 s on 4 vCPUs (AMD EPYC).", "Together these used 11 vCPU-minutes."]}}